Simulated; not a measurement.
{"material": "amorphous Zr₂Al₂O₇", "defect": "Ti in place of Zr", "method": "These results are calculated by density functional theory, in the hybrid HSE06 unless a key names another functional. The film is modelled by 6 periodic cells, with no surface, which were chosen from 8 for a low energy and a wide gap. First the learned potential PET-MAD-S 1.6 quenched them from the melt at about 60 K/ps, with springs to keep hot anions from pairing. r²SCAN then aged each by keeping whichever of over 100 local disturbances lowered it, and r²SCAN+rVV10 relaxed it to zero stress. Plain r²SCAN then relaxed its atoms once more. Each site is a random Zr atom of a cell. The film only relaxes about the defect, and isn't melted or annealed with it, so an impurity that was there during growth may be bonded otherwise. Our plane-wave PAW DFT code relaxed each charge at fixed volume and spin, first in r²SCAN (500 eV) from distorted starts and from the neighbouring charges' structures, and then in HSE06 (450 eV) from the best of those, at Γ. Spin–orbit coupling and zero-point motion are left out. Charged cells have Kumagai and Oba's correction, and vertical levels that of Gake et al., both in our own code, with the film's dielectric constants from perturbation theory in r²SCAN, at Γ in one to three of its cells.", "known_error": "In our tests, mostly on vacancies, H and main-group guests in oxides and nitrides, a site's thermodynamic level in HSE06 moved by 0.05 eV in VASP at the same structures (root mean square), by 0.2 in a cell four times as large, and by 0.2 with 60% more starts, which moved a mean of six sites by 0.1. Most hardly moved, and a few by 1 eV or more. Those starts moved HSE06's vertical levels by 0.4 eV, and formation energies in both HSE06 and r²SCAN by 0.2, apart from two sites in Si₃N₄. Where we compared them, HSE06's gaps of such cells lay from about 1.5 eV under measured ones (SiO₂ and AlN) to about 1 over (Nb₂O₅), so whether a level near an edge is in a real film's gap isn't settled.", "check_against_measurements": "In HSE06, eleven vertical levels in amorphous oxides were 0.9 eV from measured absorption, photoemission and detrapping energies (root mean square), which misses our bar of 0.6, though an absorption also has the attraction that these leave out. The error in a change was 1.2 eV, against 2.1 for predicting none. HSE06's thermodynamic levels in two silicate glasses failed against redox potentials in melts: under 80% of pairs were in order, and changes were worse than predicting none. A melt compensates each charge and these cells don't, and the errors follow the defect's charge, by about 1 eV for each unit.", "definitions": "A level is the Fermi level at which two relaxed charges are equal in energy, whatever barrier lies between them. A vertical level keeps the atoms of its first charge, and has no attraction between electron and hole. Each method's edges are its own highest filled and lowest empty levels of the same cell with nothing added. They can be tail states, and they and the film's own traps can lie on the miscoordinated atoms that a fast quench leaves. U is the level at which a charge gains an electron less that at which it loses one. It is given only at sites where every carrier is on or beside the defect, and the spin on the Ti changes in both steps with no bond between anions made or broken, so its mean needn't be the difference of the mean levels. A carrier counts as spread if under about half of it lies in a sphere of 15 atoms' volume. So small a cell can't hold a shallow, hydrogen-like state. A state with no unpaired electron is spin-restricted. Each method has its own state of each charge, which is the lowest that it found, except that one with a spread carrier has to be 0.7 eV lower to count, and one with a carrier trapped elsewhere 0.5 eV. Charges that weren't tried can be lower, as the film itself can trap further carriers. A bond is any contact within 0.45 Å of the covalent radii's sum that no third atom bridges at over 80°. Formation energies have the Fermi level at the method's own valence edge, and exchange atoms with ω-Ti and ω-Zr. They leave out what the glass itself gained, where undoing the defect shows a gain. If the Ti held all the change, its formal valence would be the charge plus 4. An atom's spin or share is that in its Voronoi cell.", "charges_tried": ["+1", "0", "−1", "−2"], "site": "5 of 6", "place_angstrom": [9.99, 8.29, 9.5], "bonds_of_the_Zr_that_was_there_in_r2scan": "O at 1.99, O at 2.02, O at 2.07, O at 2.10, O at 2.22, O at 2.25 Å", "the_host_cells_atoms_by_number_of_bonds_in_r2scan": {"Al": {"4": 6, "5": 8, "6": 6}, "O": {"2": 1, "3": 45, "4": 22, "5": 2}, "Zr": {"5": 1, "6": 5, "7": 12, "8": 2}}, "structure_before_relaxing_made_from_the_r2scan_host": {"lattice_angstrom": [[10.869, -0.009, 0.049], [-0.009, 10.993, -0.006], [0.049, -0.006, 10.431]], "positions_angstrom": {"Al1": [4.54, 2.2, 2.85], "Al2": [7.23, 6.58, 1.4], "Al3": [8.77, 4.85, 7.53], "Al4": [7.01, 7.08, 8.87], "Al5": [2.07, 6.8, 0.19], "Al6": [7.71, 7.57, 6.02], "Al7": [2.4, 2.73, 5.15], "Al8": [10.61, 6.17, 1.85], "Al9": [3.78, 3.19, 8.09], "Al10": [0.81, 1.35, 6.95], "Al11": [2.2, 9.69, 9.17], "Al12": [6.32, 4.21, 2.94], "Al13": [1.89, 7.08, 7.37], "Al14": [0.9, 4.27, 7.18], "Al15": [6.48, 4.08, 9.86], "Al16": [10.73, 0.27, 9.33], "Al17": [2.63, 1.6, 0.32], "Al18": [9.0, 5.16, 4.29], "Al19": [6.86, 0.26, 3.56], "Al20": [4.09, 6.06, 8.89], "O21": [10.3, 10.08, 3.22], "O22": [1.22, 5.75, 6.29], "O23": [7.69, 0.36, 1.95], "O24": [5.91, 7.18, 5.48], "O25": [10.47, 1.78, 8.33], "O26": [1.42, 1.98, 3.73], "O27": [4.53, 3.98, 2.56], "O28": [4.63, 10.39, 7.67], "O29": [9.18, 8.86, 5.87], "O30": [0.25, 7.78, 7.9], "O31": [10.21, 2.39, 2.43], "O32": [8.55, 1.32, 4.14], "O33": [1.42, 8.1, 5.55], "O34": [4.32, 8.1, 2.23], "O35": [5.29, 10.44, 3.0], "O36": [7.63, 3.9, 8.44], "O37": [5.32, 7.36, 8.68], "O38": [1.88, 6.07, 2.02], "O39": [0.51, 9.73, 10.02], "O40": [10.82, 4.63, 1.04], "O41": [3.54, 6.63, 4.18], "O42": [6.42, 0.64, 5.35], "O43": [9.19, 2.91, 10.43], "O44": [3.74, 6.48, 6.97], "O45": [0.26, 7.19, 0.34], "O46": [8.87, 6.48, 2.0], "O47": [2.47, 8.55, 0.35], "O48": [7.41, 9.53, 4.18], "O49": [6.85, 8.86, 7.02], "O50": [2.08, 10.28, 2.38], "O51": [0.95, 1.31, 10.34], "O52": [6.52, 2.17, 9.91], "O53": [3.2, 10.86, 10.04], "O54": [3.78, 2.18, 9.52], "O55": [10.35, 4.6, 8.26], "O56": [3.42, 3.81, 6.41], "O57": [3.84, 1.22, 1.6], "O58": [3.95, 1.98, 4.45], "O59": [6.32, 2.14, 3.16], "O60": [8.75, 4.31, 5.85], "O61": [2.49, 1.23, 6.31], "O62": [0.74, 2.95, 6.05], "O63": [5.01, 1.94, 7.36], "O64": [8.09, 3.92, 3.42], "O65": [10.67, 5.2, 3.64], "O66": [2.02, 3.2, 0.94], "O67": [2.32, 4.39, 4.16], "O68": [6.96, 5.92, 10.2], "O69": [0.12, 7.64, 2.97], "O70": [9.61, 9.98, 8.11], "O71": [7.2, 0.06, 8.56], "O72": [9.12, 0.4, 10.19], "O73": [4.91, 4.48, 8.81], "O74": [3.83, 6.16, 0.27], "O75": [8.26, 1.65, 6.8], "O76": [1.89, 3.52, 8.45], "O77": [9.44, 9.06, 1.13], "O78": [2.25, 6.23, 8.94], "O79": [1.17, 10.76, 7.96], "O80": [8.04, 6.51, 7.5], "O81": [5.61, 10.26, 0.19], "O82": [6.89, 3.91, 1.23], "O83": [6.0, 4.2, 4.88], "O84": [10.73, 0.31, 5.83], "O85": [6.07, 6.02, 2.65], "O86": [2.76, 8.61, 7.89], "O87": [4.41, 9.47, 5.24], "O88": [7.09, 8.33, 1.95], "O89": [8.47, 6.82, 4.56], "O90": [7.97, 8.31, 9.63], "Zr91": [5.14, 0.71, 9.17], "Zr92": [10.55, 0.92, 3.88], "Zr93": [4.37, 0.57, 5.95], "Zr94": [3.9, 10.02, 1.46], "Zr95": [7.96, 10.5, 6.7], "Zr96": [8.28, 1.89, 8.83], "Zr97": [4.37, 5.26, 5.45], "Zr98": [0.68, 9.19, 1.63], "Zr99": [0.15, 9.37, 6.51], "Zr100": [1.05, 3.66, 2.59], "Zr101": [7.61, 10.09, 0.36], "Zr102": [0.35, 3.29, 9.92], "Zr103": [8.88, 8.44, 3.13], "Zr104": [4.71, 8.46, 6.99], "Zr105": [7.42, 2.65, 5.23], "Zr106": [8.27, 2.4, 1.75], "Zr107": [3.98, 5.94, 2.19], "Zr108": [5.53, 8.5, 3.76], "Zr109": [1.43, 6.46, 4.34], "Ti110": [9.99, 8.29, 9.5]}}, "gap_in_hse06_ev": 4.98, "gap_in_r2scan_ev": 3.8, "levels": [{"charges": "+1/0", "above_valence_edge_in_hse06_ev": 0.83, "below_conduction_edge_in_hse06_ev": 4.15, "above_valence_edge_in_r2scan_ev": 0.18, "notes_on_hse06": ["Here a carrier lies mainly on the film's atoms beyond the defect's first neighbours at charge +1, in a trap that the film has anyway or that the defect made."]}, {"charges": "0/−1", "above_valence_edge_in_hse06_ev": 3.06, "below_conduction_edge_in_hse06_ev": 1.92, "above_valence_edge_in_r2scan_ev": 2.59}, {"charges": "−1/−2", "above_valence_edge_in_hse06_ev": 4.77, "below_conduction_edge_in_hse06_ev": 0.21, "above_valence_edge_in_r2scan_ev": 3.92}], "vertical_levels": [{"from_charge": "0", "to_charge": "−1", "above_valence_edge_in_hse06_ev": 4.28, "below_conduction_edge_in_hse06_ev": 0.7}, {"from_charge": "−1", "to_charge": "0", "above_valence_edge_in_hse06_ev": 1.88, "below_conduction_edge_in_hse06_ev": 3.09}, {"from_charge": "−2", "to_charge": "−1", "above_valence_edge_in_hse06_ev": 3.73, "below_conduction_edge_in_hse06_ev": 1.25}], "u_by_charge_in_hse06_ev": {"−1": 1.71}, "states_in_hse06": [{"charge": "+1", "unpaired_electrons": 1, "carriers": "some trapped elsewhere in the film", "lowest_of_the_charges_tried_at_fermi_levels": "below 0.83 eV", "formation_energy_in_r2scan_ev": 0.8, "correction_included_in_hse06_ev": 0.0, "bonds_of_the_added_Ti": "O at 1.84, O at 1.89, O at 1.94, O at 1.98, O at 2.14, O at 2.14 Å", "atoms_with_most_spin": [{"atom": "O43", "spin": 0.56, "from_the_added_atom_angstrom": 5.5, "bonds": "Zr at 2.11, Zr at 2.13, Zr at 2.22 Å"}, {"atom": "O72", "spin": 0.39, "from_the_added_atom_angstrom": 3.4, "bonds": "Al at 1.88, Zr at 2.15, Zr at 2.20 Å"}], "other_minima": [{"uncorrected_energy_over_this_in_hse06_ev": 0.49, "unpaired_electrons": 1}], "unpaired_electrons_tried_in_either_method": [1], "starts": {"HSE06": 3, "r²SCAN": 9}, "largest_force_ev_per_angstrom": 0.031, "relaxed_positions_of_atoms_that_moved_over_0.15_angstrom": {"O29": [9.14, 8.92, 6.01], "O30": [0.18, 7.82, 8.08], "O43": [9.24, 2.72, 10.5], "O70": [9.63, 10.03, 8.28], "O72": [9.15, 0.59, 10.24], "O90": [8.2, 8.24, 9.59], "Zr106": [8.23, 2.33, 1.91], "Ti110": [10.08, 8.4, 9.57]}}, {"charge": "0", "unpaired_electrons": 0, "lowest_of_the_charges_tried_at_fermi_levels": "above 0.83 eV and below 3.06 eV", "formation_energy_in_r2scan_ev": 0.98, "bonds_of_the_added_Ti": "O at 1.83, O at 1.88, O at 1.92, O at 1.94, O at 2.16, O at 2.29 Å", "unpaired_electrons_tried_in_either_method": [0], "starts": {"HSE06": 1, "r²SCAN": 7}, "largest_force_ev_per_angstrom": 0.021, "relaxed_positions_of_atoms_that_moved_over_0.15_angstrom": {"O30": [0.19, 7.83, 8.07], "O90": [8.23, 8.25, 9.57], "Ti110": [10.1, 8.34, 9.59]}}, {"charge": "−1", "unpaired_electrons": 1, "carriers": "on or beside the defect", "lowest_of_the_charges_tried_at_fermi_levels": "above 3.06 eV and below 4.77 eV", "formation_energy_in_r2scan_ev": 3.57, "correction_included_in_hse06_ev": 0.2, "bonds_of_the_added_Ti": "O at 1.93, O at 1.96, O at 2.00, O at 2.08, O at 2.21, O at 2.35 Å", "atoms_with_most_spin": [{"atom": "Ti110", "spin": 0.88}], "unpaired_electrons_tried_in_either_method": [1], "starts": {"HSE06": 1, "r²SCAN": 8}, "largest_force_ev_per_angstrom": 0.007, "relaxed_positions_of_atoms_that_moved_over_0.15_angstrom": {"O30": [0.26, 7.9, 7.99]}}, {"charge": "−2", "unpaired_electrons": 2, "carriers": "on or beside the defect", "lowest_of_the_charges_tried_at_fermi_levels": "above 4.77 eV", "formation_energy_in_r2scan_ev": 7.49, "correction_included_in_hse06_ev": 0.62, "bonds_of_the_added_Ti": "O at 2.05, O at 2.05, O at 2.09, O at 2.15, O at 2.24, O at 2.47 Å", "atoms_with_most_spin": [{"atom": "Ti110", "spin": 1.58}], "other_minima": [{"uncorrected_energy_over_this_in_hse06_ev": 0.56, "unpaired_electrons": 0}], "unpaired_electrons_tried_in_either_method": [0, 2], "starts": {"HSE06": 2, "r²SCAN": 10}, "largest_force_ev_per_angstrom": 0.026, "relaxed_positions_of_atoms_that_moved_over_0.15_angstrom": {"O70": [9.55, 10.17, 8.01]}}]}